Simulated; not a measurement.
{"formula": "BiOBr", "space_group": "P4/nmm", "property": "relaxed structure and ground state", "method": {"name": "RPBE", "program": "dft", "in_general": "The crystal is relaxed with density functional theory in a plane-wave PAW code, using RPBE, a GGA functional, with spin. DFT starts from a learned potential's guess (PET-MAD or PET-OMat) where that lies near the starting structure, and from the starting structure too where the guess goes far. A few collinear magnetic orders are tried wherever a moment survives, and the relaxation keeps the starting symmetry unless such an order lowers it. All this is at 0 K, for perfectly ordered crystals, without zero-point energy, spin–orbit coupling, a Hubbard U or long-range dispersion forces.", "caveats": ["Spin–orbit coupling, which is left out, may narrow this gap. In our tests on 266 insulators with bismuth, pooled over methods from PBE and r²SCAN to hybrids and G₀W₀, it took 0.45 eV off the gap in the median, and up to 1.7."]}, "caution": "Some of these results are doubtful; see the notes after them.", "values": {"volume_Å3_per_atom": 27.64, "density_g_per_cm3": 6.11, "formation_energy_eV_per_atom": -1.021, "band_gap_eV": 2.41, "least_direct_gap_eV": 2.73, "magnetic_order": "none"}, "structure": {"origin_choice": 2, "cell": {"a": 3.986, "c": 10.441}, "sites": [["Bi", "2c", 0.25, 0.25, 0.1218], ["O", "2a", 0.75, 0.25, 0], ["Br", "2c", 0.25, 0.25, 0.72]], "relaxed_in": "RPBE", "starting_structure": "a measured one from the Crystallography Open Database", "before_relaxation": {"space_group": "P4/nmm", "origin_choice": 2, "cell": {"a": 3.916, "c": 8.077}, "sites": [["Bi", "2c", 0.25, 0.25, 0.154], ["O", "2a", 0.75, 0.25, 0], ["Br", "2c", 0.25, 0.25, 0.653]]}}, "measured": ["Measured at an unlisted temperature: a = 3.916 Å and c = 8.077 Å (Wyckoff, Crystal Structures, volume 1, 1963; COD 9009161). The relaxed volume is 33.9% larger. In the measured cell, the relaxed fractional coordinates put every atom within 0.55 Å of its measured place."], "notes_on_the_results": {"notes": ["Relaxed BiOBr: space group P4/nmm, 6 atoms in the primitive cell, 27.64 Å³ per atom, 6.11 g/cm³", "Neighbours: Bi has 4 O at 2.36 Å and 4 Br at 3.27 Å. O has 4 Bi at 2.36 Å. Br has 4 Bi at 3.27 Å. The shortest Bi–Bi distance is 3.80 Å.", "The strongest bonds, judged by their lengths, form layers, and the shortest contact between those is Br–Br at 5.39 Å.", "DFT ends in this structure from a learned potential's guess, which lay near the starting structure.", "Formation energy: −1.021 eV per atom, from rhombohedral Bi (space group R-3m), O₂ molecules and solid Br₂ (space group Cmce).", "Magnetism: no moments survive from a start with parallel spins.", "Band gap (RPBE): 2.41 eV, indirect, from a point near k = (0.23, 0.14, 0.08) to Γ. The least direct gap is 2.73 eV, at Z. Spin–orbit coupling, which is left out, may narrow this gap. In our tests on 266 insulators with bismuth, pooled over methods from PBE and r²SCAN to hybrids and G₀W₀, it took 0.45 eV off the gap in the median, and up to 1.7. Here k is in the reciprocal axes of the conventional cell."], "on_the_method": {"caveats": ["Its layers, chains or molecules are all but unbound in this functional, so its volume probably depends on where the relaxation stopped."]}}, "run_times": {"this_calculation": ["RPBE single point (6 atoms, 64 k-points, spin-polarised): 2 s on 4 vCPUs (AMD EPYC).", "RPBE relaxation, 3 runs (6 atoms): from 2 s (64 k-points, 2 steps) to 23 s (64 k-points, 19 steps) on 4 vCPUs (AMD EPYC), summing to 34 s.", "RPBE single point with band energies, 5 runs (6 atoms, 64 k-points): from 3 s (bands at 62 k-points) to 4 s (bands at 40 k-points) on 4 vCPUs (AMD EPYC), summing to 16 s.", "Together these used 3.5 vCPU-minutes."]}}